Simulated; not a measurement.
{"formula": "Na2PaNpN4", "space_group": "P2/m", "property": "magnetic ground state among collinear orders", "method": {"name": "r²SCAN", "program": "dft", "known_error": "On compounds of Ce, Yb and the actinides in our tests, it told rightly whether a magnet has a net moment or is an antiferromagnet in 29 of 41, and gave moments to 30 of 43 that have no magnetic order."}, "notes": ["The moments are spins alone, and a site's is that within a sphere whose radius is about 0.4 of its atom's shortest bond.", "A label such as N1 counts that element's sites, in the structure's order.", "The values with spin–orbit coupling rest on a further run, with no atom moved and the spins started along c. All the others leave it out. A small change in an actinide's spin doesn't show that the coupling matters little.", "Few compounds of Pa have been made, so a missing competing phase is likelier than usual.", "A partly filled 5f shell has several states in r²SCAN, and a calculation can end in one that is up to 0.1 eV per atom above the lowest, with another gap and another ranking of the magnetic orders.", "The moments on neptunium are the spins alone, without the orbital moment, which opposes the spin and is usually as large or larger. The real moments on neptunium, and their order, may be quite different, or they may vanish.", "r²SCAN puts the filled 5f levels of neptunium too high and the empty ones too low, so the real gap may be much wider than r²SCAN's.", "With spin–orbit coupling a gap in r²SCAN is usually too narrow, so it needn't be nearer the real one than the gap without."], "caution": "Some of these results are doubtful; see the notes after them.", "structure": {"cell": {"a": 5.895, "b": 3.594, "c": 6.044, "beta": 107.63}, "sites": [["Na", "1a", 0, 0, 0], ["Na", "1f", 0, 0.5, 0.5], ["Pa", "1e", 0.5, 0.5, 0], ["Np", "1g", 0.5, 0, 0.5], ["N", "2m", 0.3176, 0, 0.7565], ["N", "2n", 0.3131, 0.5, 0.2618]], "relaxed_in": "r²SCAN", "starting_structure": "a calculated one from the Alexandria database"}, "values": {"magnetic_order": "antiferromagnetic", "kind_of_order_is_decided_in_this_method": true, "net_moment_μB_per_formula_unit": 0.0, "site_moments_μB": {"Np": [1.89, -1.89], "N1": [0.09, -0.09], "N2": [0.05, -0.05]}, "with_spin_orbit": {"sizes_of_spin_moments_μB": {"Np": 1.77}}, "without_it_on_the_same_k_points": {"sizes_of_spin_moments_μB": {"Np": 1.89}}, "list_of_orders": [{"order": "the ground state's order (spins opposed in none of the Np–Np pairs at 3.59 Å, none at 5.89 Å and all at 6.04 Å)", "energy_meV_per_magnetic_atom": -0.7}, {"order": "spins opposed in none of the Np–Np pairs at 3.59 Å, none at 5.89 Å and half at 6.04 Å", "energy_meV_per_magnetic_atom": -0.5}, {"order": "spins opposed in none of the Np–Np pairs at 3.59 Å, half at 5.89 Å and half at 6.04 Å", "energy_meV_per_magnetic_atom": -0.4}, {"order": "spins opposed in none of the Np–Np pairs at 3.59 Å, half at 5.89 Å and all at 6.04 Å", "energy_meV_per_magnetic_atom": -0.2}, {"order": "parallel spins", "energy_meV_per_magnetic_atom": 0}, {"order": "spins opposed in all of the Np–Np pairs at 3.59 Å, none at 5.89 Å and none at 6.04 Å", "energy_meV_per_magnetic_atom": 20}]}, "ground_state": {"method": "r²SCAN", "program": "dft", "energy_above_hull_meV_per_atom": null}, "notes_on_the_results": {"notes": ["By their coarse meshes of k-points, the list's energies can be several meV off.", "Spins are parallel out to 5.89 Å, and opposed in all of the Np–Np pairs at 6.04 Å and in none at 6.90 Å. The spins form alternating (001) layers, 5.8 Å apart.", "This is the lowest state found from 14 collinear starts. The list's distances and energies, per Np, are from rougher runs with fewer k-points, on the structure relaxed from parallel spins. With the full k-points, and relaxed only where that promised a gain, this state lies 0.7 meV per Np below parallel spins. Relaxing this order promised next to no gain, so its structure is the one to which the parallel start relaxed. The list leaves out further states, from +0.2 up.", "A run with spin–orbit coupling can settle in several states, so it was started both afresh and from the saved density of a run without the coupling. The start from the density gives the values with the coupling, since it ended 83 meV per Np atom below the fresh start, which had a gap of 0.34 eV. These starts can't rule out a still lower state. Each run that read the density was on the DFT code, and its time includes a repeat of the run that saved it."]}}